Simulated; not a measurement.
{"film": "Ni2Al3", "face": "Ni₂Al₃(10-11)", "precursor": "Ni(iPr-amd)2", "co_reactants": ["AlH3(N(CH3)3)"], "abbreviations": {"HiPr-amd": "N,N'-diisopropylacetamidine, C8H18N2", "iPr-amd": "N,N'-diisopropylacetamidinate, C8H17N2"}, "about": "A calculated cycle of thermal atomic layer deposition (ALD), in growth on one face of the film itself, so it says nothing of nucleation on another material. Its values are calculated, and use a measurement only where they say so. The precursor and the process may never have been tried, and volatility wasn't calculated. * marks an adsorbed species, (g) a gas and (s) a solid. Formulas show which atoms are joined, and no multiple bonds.", "caveat": "In rev-vdW-DF2's tests of this slab with Cl, CO and an adatom, a finer k-mesh than the energies' moved an energy of adsorption by up to 0.01 eV (0.9%), a wider cell (where the site was the same) by 0.01 eV (0.9%), and more held layers by 0.04 eV (2.9%), where the percentages are of those energies' mean size.", "series": ["Thermal ALD on Ni₂Al₃(10-11) with AlH3(N(CH3)3), in which the metal's precursor changes", "Thermal ALD on Ni₂Al₃(10-11) from Ni(iPr-amd)2, in which the co-reactant changes", "Thermal ALD from Ni(iPr-amd)2 and AlH3(N(CH3)3), in which the film or its face changes"], "conditions": "Ni(iPr-amd)2 at 10 Pa for 2 s, then AlH3(N(CH3)3) at 100 Pa for 10 s, each followed by 5 s in vacuum.", "method": {"slab": "The slab was cut from the crystal at rev-vdW-DF2's lattice (a = 4.023, c = 4.895 Å), and is 8.5 Å thick, with its lowest 56% of atoms held and Al outermost. In rev-vdW-DF2 it had the lowest surface energy of 27 endings of 9 low-index faces that aren't polar, each in its smallest cell, at chemical potentials midway between those of the film's equilibria with its two neighbouring solids.", "dft": "Plane-wave PAW DFT in our DFT code. Each adsorbed fragment and each step was calculated alone on a slab about 11 to 14 Å wide. Learned potentials proposed poses and paths, and rev-vdW-DF2 gave the structures and the adsorbates' harmonic vibrations. r²SCAN+rVV10, optB88-vdW and RPBE are single points on those. optB88-vdW is close kin to rev-vdW-DF2, so their agreement shows little. RPBE has no dispersion, and can leave a molecule unbound on those structures, which acts as a false barrier to its landing, so its kinetics means little for bulky precursors.", "network": "The steps were listed by rule: the loss of each ligand, the scissions of small fragments, chosen transfers of H and of ligands, and the ways to volatile products. A step outside that list may be faster. A metal complex or silane that any of our cycles doses is taken only in the pose in which it lands, even where a step makes it on the face. Some have a form that is lower by 0.2 to about 2 eV, so such a step can be far too slow. A larger ligand breaks down only by the one or two routes that a rough search with the learned potential PET-MAD found easiest, and takes H in one order. That choice matters: for one Ru precursor, adding other cycles' carbon fragments cut the growth 7 to 600 times, and the precursor's own deposition thousands of times. The co-reactant by itself runs on all this cycle's steps, which depend on the precursor's ligands, so its own deposit, and whether growth counts as self-limited, can differ greatly between cycles on one face.", "rates": "Harmonic transition-state theory, on the adsorbates' own modes less a saddle's lowest, with those under 50 cm⁻¹ raised to that, and ideal gases with their full entropy. There's no tunnelling, and equivalent paths count once. Diffusion and a molecule's landing in its adsorbed state are assumed to have no barrier. An atom joins or leaves a solid, with no barrier, as a bare adatom. On a flat face a lone one usually lies well above the solid, so the last ligand may leave more easily at a real step or island. A metal atom can also do so with one of the face's O, as at a kink, and in a further run with one halogen. Either can give etching, which may or may not be real. Where DFT's layers of a compound film's own elements, or of Al or Zn, gather into islands, atoms also pass straight between those and the solids, which can speed etching as well as growth, though a step's values are a lone adatom's. Other atoms first have to leave theirs.", "simulation": "Our own mean-field rate equations, with 15 sites a nm² and nothing fitted to measurements, ran from the clean face for up to 100 cycles. Residues can go on building up for thousands, so even a growth that isn't marked as still changing may later fall, or stop. By-products never return, one with a metal, Si or B but no C or H leaves no faster than its vapour pressure in that functional allows (where it isn't also a reactant, and the calculated solids and 100 Pa of O2 can make it up; RPBE's is often many powers of ten above the others', and can give false etching), and the face keeps its structure. In a cycle, residues stay on top and block the face, and a solid that their chemical potentials favour is only noted. The precursor was also run by itself, on the steps that all its cycles on this face share, and once more with its metal's carbides, nitrides, oxides and phosphides free to grow and one atomic layer of the film within reach. Any carbon of its own can also become graphite, with no barrier, in a third such run, and in no other. In those three its own O, and its N except on a nitride, are crowded as its other fragments are. No other solid has a surface of its own, so the model can miss the growth of an oxide that ends a real window. The cycles ended sooner only where they repeated exactly, or were very slow to integrate. Any others are marked as still changing if their deposit varied by over 5% plus 0.005 atoms a nm² in the last 30, unless they swing. A swing's mean can depend on the time steps. The metal and each calculated compound of the film's two elements can grow, with no barrier to nucleation or to mixing, though a bare metal atom reaches a compound only through its pure solid, and one atomic layer of the earlier film can react in each cycle, or in the whole of a reactant's run by itself. Many windows rest on that depth. Bare foreign adatoms that are under 1e-20 a site name no solid, unless the face also holds islands of them, or bare carbon chains.", "crowding": "A fragment's binding weakens as in DFT's layers of it, or of one with the same two or more atoms other than H, and steeply beyond the densest, which a small cell can make too sharp for a large ligand. Any other, and NH3, is raised by the layer's spreading pressure times its van der Waals footprint, and if it's volatile by at most its binding. Any attraction in DFT's layers is left out, unless single atoms gather into islands. A gas with a calculated vapour pressure counts as volatile above 1e-4 Pa, a sharp switch that can itself start or stop the growth. Only this cycle's own layers lend their curves, so another cycle on this face may crowd the same fragment differently. A molecule that may lie on top of the layer takes almost no room, so one that evaporates slowly can pile up past a layer. A metal complex's saddle is raised as its reactants are, and any other by the mean of its two sides. There are no hydrogen bonds between unlike species, so NH3 and H2O are hindered too much. In 5678 of our rev-vdW-DF2 calculations of a fragment or a saddle in a layer of another, made after this rule was chosen, the mean rise was 0.52 eV, and 0.80 eV by this rule, whose mean error was 0.50 eV (77% of the rises' mean size). 40% of those layers were of O, CO, Cl or F, and 75% on pure metals. A full layer can jam, since a step's products need their whole size in it, which can give a false lack of growth. Growth can be very sensitive to those sizes: making one residue 7% smaller cut one cycle's a hundredfold, and giving fragments that differ only in H their own sizes, in place of one, moved some onsets by over 200 K, in several functionals alike. The model also assumes that H crowds only H, that bare metal atoms crowd only each other, that a co-reactant's own O, N, halogen, Si, B, Al or Zn species crowd only each other (but for O beside a halide or oxide precursor), and that all the rest crowd each other. In DFT's layers those groups do crowd each other. The assumption stands in for a real layer's defects and for reactions on top of it, so the groups' amounts can add up to more than a real face holds. One further run has a single group. Where a layer was calculated in two cells, and its lone fragment binds more strongly in the wider one than in the narrower, that gain is left out, as is any smaller repulsion. Once off its Al, the alane's amine is crowded with the precursor's residues, on its own layer's curve, but is raised by at most its binding."}, "checks_against_measurements": ["This model missed our pass mark against published processes (70% of each outcome right, and temperatures within 50 K, better than guessing their median and 75% in order). So did an earlier version, whose cases guided its changes. It ran at its own doses, on flat faces, and is fitted to no case, but wasn't built blind to any. Growth counted, self-limited or not, at any temperature that the paper tried, unless one foreign solid stayed favoured. The figures are rev-vdW-DF2's. Its new cases are too few for a pass. Of 6 processes that grew the metal, it grew it in 3, but all of those are just old cases with one more dose. In 6 that grew an oxide or a nitride, it grew no metal, but nothing else either. For 7 precursors, its temperatures of decomposition were a mean 219 K from the published ones (42% of the absolute temperature; +162 K with its sign), or 120 K (23%; +40 K) if their carbon can become graphite, against 85 K for guessing their median. Many of the published ones are only upper bounds, and one is disputed. On the old cases, which are no test of the changes, it grew the metal in 19 of the 24 that did (RPBE in 4, and rev-vdW-DF2 in 2 if every adsorbate crowds every other), and wrongly in 3 of the 11 that didn't. It was off by 78 K (16%; +58 K) in 18 lowest reported temperatures of growth, against 47 K for guessing, and by 267 K (50%; +255 K) in 8 of decomposition, or 126 K (24%; +37 K) with graphite, against 86 K. Temperatures outside 50 to 650 °C count as those ends, and without graphite 9 of the 15 precursors didn't decompose below 650 °C. Most of the processes that grew the metal burn the ligands of Ru, Rh or Ir, and none confirms the model's growth from a chloride, or of a silicide or an aluminide.", "The model also missed our pass mark on published processes for Co, Cu, Ni, Pt, W and four nitrides, with no silicide or aluminide among them. They were listed beforehand, but the model was then changed after runs on closely related cycles, and a few weren't calculated. In rev-vdW-DF2 it grew the metal in 13 of 15 that did (7 if every adsorbate crowds every other, and 4 in RPBE), though two of those were only a Cu precursor's own decomposition. The count stayed at 13 until more of nitrogen's steps were added, which made it 14, but that came after these results had been seen, so the gain is no test. It grew the metal in just 2 of 12 more that had been set aside as poorer tests. It grew a conducting nitride in 2 of 10 that did, and only from 450 °C. Of 28 that gave an oxide, another nitride or nothing, it wrongly grew the conductor in 11 (4 with that crowding), and nothing in 14. With O₂ or O₃ as the only co-reactant, all 12 processes of Co, Cu, Ni and W really gave oxides, but it gave the metal in 7. It was off by a mean 122 K (23% of the absolute temperature; +89 K with its sign) in 11 lowest reported temperatures of growth, most of all on the nitrides, against 79 K for guessing their median. In 11 temperatures of decomposition, many only bounds and none on Cu or Ni, it was off by 264 K (51%; +264 K), or 135 K (26%; +84 K) with graphite, against 66 K. Those figures count as 650 °C the 2 that didn't grow below that, and the 7 that didn't decompose (1 with graphite).", "Against the tabulated enthalpies of 26 whole reactions of 12 precursors (halides, carbonyls and RuO₄), for each molecule of precursor, the mean absolute error was 1.57 eV (47% of the mean size) in rev-vdW-DF2, 1.59 (47%) in r²SCAN+rVV10, 1.94 (57%) in optB88-vdW and 1.76 (52%) in RPBE. Every one was too far uphill in every method, so the methods' spread doesn't show this error. VASP repeated three of them in all but RPBE, and was a further 0.05 to 0.36 eV uphill (2% to 13% of the error). In rev-vdW-DF2, 93 differences between them of over 0.3 eV (5.1 on average) were 15% off, and 95% had the right sign. So rev-vdW-DF2 missed our pass mark (0.5 eV and 15%). For 3 that burn two precursors' ligands, the mean absolute error was 5.53 eV (8.9% of the mean size) in rev-vdW-DF2, 4.46 (7.1%) in r²SCAN+rVV10, 5.67 (9.1%) in optB88-vdW and 4.88 (7.8%) in RPBE. So rev-vdW-DF2 missed our pass mark (the same).", "Against 15 barriers of small molecules on Ru, Rh, Ir and NiAl, derived from measurements (three are those of functionals that match molecular beams, one of them RPBE), the mean absolute error was 0.41 eV (46% of the mean size) in rev-vdW-DF2, 0.50 (55%) in r²SCAN+rVV10, 0.35 (39%) in optB88-vdW and 0.16 (18%) in RPBE. On average rev-vdW-DF2 put the 7 from the gas 0.56 eV (77%) too low, the 5 splittings on the surface 0.29 eV (31%) too low and the 3 recombinations 0.28 eV (22%) too high. In rev-vdW-DF2, 29 differences between them of over 0.2 eV (0.87 on average) were 58% off, and 86% had the right sign. So rev-vdW-DF2 missed our pass mark (0.2 eV and 25%, with differences under 50% off and 85% right in sign). RPBE met it. Trends between faces are barely tested. No measured case had a halogen, a precursor or a large ligand, or was on Mo or a silicide.", "Against 9 binding energies of H, O and small molecules on Ru, Rh and Ir, derived from measurements, the mean absolute error was 0.33 eV (29% of the mean size) in rev-vdW-DF2, 0.49 (43%) in r²SCAN+rVV10, 0.33 (29%) in optB88-vdW and 0.29 (25%) in RPBE. In rev-vdW-DF2, all of them were too strong. RPBE's error is mostly that of NH₃ and two alkanes, which it binds too weakly or not at all. In rev-vdW-DF2, 7 differences between them of over 0.2 eV (0.61 on average) were 25% off, and 100% had the right sign. So rev-vdW-DF2 missed our pass mark (0.2 eV and 25%, with differences under 50% off and 85% right in sign). Trends between faces are barely tested. No measured case had a halogen, a precursor or a large ligand, or was on Mo or a compound."], "this_network": {"fragments": 74, "steps": {"with a saddle": 106, "with no saddle on their lowest proposed path": 1, "with an estimated top": 1}, "layers": 15}, "how_steps_are_given": "Each functional's list is the reaction energy and the barrier (electronic, in eV), and log10 of the rate constant per second at 200, 300 and 400 °C. All are for the bare face, and count from reactants that lie apart, so crowding changes them. A rate is the constant times each reactant's coverage, and a landing's is for one site at its dose's pressure. The bonds and the prefactor are rev-vdW-DF2's, and the prefactor goes with the electronic barrier at 300 °C. The lists of fastest steps rank only scissions, chosen transfers and desorption, and not additions or most other reverse steps, which may be faster.", "cycle": {"simulation": "rev-vdW-DF2's at 150 °C", "outcome": "the cycles deposit an excess of the co-reactant's metal, off the film's composition, with solid AlN favoured; the co-reactant by itself, from the clean face, goes on depositing its own metal", "its last cycle's balance for each Ni atom, to two figures, without traces but with side reactions, which an endless supply of gas can make huge": "Ni(iPr-amd)2(g) + 87000 AlH3(N(CH3)3)(g) → 0.034 Ni2Al3(s) + 0.92 NiAl3(s) + 87000 Al(s) + 1.9 CH3CH(CH3)NC(CH3)NC(CH3)CH3(g) + 0.072 CH3CH(CH3)NCHCH3(g) + 87000 N(CH3)3(g) + 0.076 CH3CH2CH3(g) + 130000 H2(g)", "doubt": "On a real face they may stay, or react in another way.", "route": "One closed route along that cycle's net flows, for one unit of NiAl3. Others run beside it, so its net reaction needn't be the balance.", "net": {"reaction": "Ni(iPr-amd)2(g) + 3 AlH3(N(CH3)3)(g) → NiAl3(s) + 2 CH3CH(CH3)NC(CH3)NC(CH3)CH3(g) + 3 N(CH3)3(g) + 11/2 H2(g)", "electronic energy, and free energy at 200, 300 and 400 °C with each gas at 1 bar, in eV": {"rev-vdW-DF2": [-0.82, -5.51, -6.38, -7.25], "r²SCAN+rVV10": [-0.48, -5.16, -6.03, -6.91], "optB88-vdW": [-0.17, -4.85, -5.72, -6.6], "RPBE": [-2.12, -6.8, -7.67, -8.55]}, "agreement": "The functionals agree on the sign at 300 °C, where they differ by up to 1.95 eV, or 30% of its mean size.", "by_other_methods": {"about": "Enthalpy at 298 K, partly from measurement. The gases and the solid's free atoms are in each method, in Gaussians, with rev-vdW-DF2's vibrations. The atoms condense by their elements' measured enthalpies of sublimation (CRC Handbook, 2000), and a compound forms from its elements in rev-vdW-DF2. It has no spin–orbit coupling, whose lowering of a heavy atom would put deposition further downhill. No rate or simulation uses it. Against the tabulated enthalpies of 12 reductions of gaseous halides and oxides by H₂, the mean absolute error was 0.46 eV (20% of the mean size) in ωB97M-V, 0.55 (23%) in ωB97M(2) and 0.35 (15%) in CCSD(T). So ωB97M-V missed our pass mark (0.5 eV and 15%). On the 26 reactions by which the slabs' methods were checked, the mean absolute error was 0.72 eV (21% of the mean size) in ωB97M-V, 0.85 (25%) in ωB97M(2) and 0.32 (9.4%) in CCSD(T). On the 3 that burn ligands, the mean absolute error was 1.68 eV (2.7% of the mean size) in ωB97M-V, 1.68 (2.7%) in ωB97M(2) and 0.32 (2.1%) in CCSD(T) (on the 1 that gave a value). No scored case had Rh or Ir. The double hybrid ωB97M(2) can break down on Ni and Co complexes: it gives 4.0 eV for Ni(CO)4 → Ni + 4 CO, over twice CCSD(T)'s 1.9. No scored case had Co.", "enthalpy_at_25_°C_eV": {"ωB97M-V": -0.54, "ωB97M(2)": -0.24}}}, "doses": [{"dose": "Ni(iPr-amd)2", "sum": "Ni(iPr-amd)2(g) + 3 Al* → NiAl3(s) + 2 CH3CH(CH3)NC(CH3)NC(CH3)CH3(g) + H2(g)", "steps": [{"step": "Ni(iPr-amd)2(g) → Ni(iPr-amd)2*", "rev-vdW-DF2": [-5.19, 0.0, 3.6, 3.6, 3.6], "r²SCAN+rVV10": [-5.25, 0.0, 3.6, 3.6, 3.6], "optB88-vdW": [-5.4, 0.0, 3.6, 3.6, 3.6], "RPBE": [-2.07, 0.0, 3.6, 3.6, 3.6]}, {"step": "Ni(iPr-amd)2* → Ni(iPr-amd)* + iPr-amd*", "rev-vdW-DF2": [0.58, 7.4, 8.5, 9.3], "r²SCAN+rVV10": [-1.32, 0.67, 6.5, 7.7, 8.6], "optB88-vdW": [-1.24, 0.56, 7.6, 8.7, 9.4], "RPBE": [-1.87, 0.47, 8.6, 9.5, 10.1], "bonds_at_the_saddle": "Ni–N 2.77 Å", "log10_prefactor": 13.6}, {"step": "Ni(iPr-amd)* → Ni* + iPr-amd*", "rev-vdW-DF2": [-0.15, 2.2, 4.1, 5.4], "r²SCAN+rVV10": [-0.02, -0.2, 2.1, 3.8], "optB88-vdW": [-0.18, 1.01, 2.6, 4.4, 5.7], "RPBE": [-0.37, 0.9, 3.8, 5.4, 6.5], "bonds_at_the_saddle": "Ni–N 4.30 Å", "log10_prefactor": 13.3}, {"step": "iPr-amd* → CH3CH(CH3)NC(CH3)NC(CH3)CH3* + H*", "times": "2", "rev-vdW-DF2": [-0.14, 1.07, 2.4, 4.0, 5.1], "r²SCAN+rVV10": [-0.11, 1.09, 2.1, 3.8, 4.9], "optB88-vdW": [-0.19, 1.06, 2.5, 4.1, 5.2], "RPBE": [0.08, 1.61, -3.4, -0.8, 1.1], "bonds_at_the_saddle": "C–H 1.65 Å", "log10_prefactor": 13.4}, {"step": "CH3CH(CH3)NC(CH3)NC(CH3)CH3* → CH3CH(CH3)NC(CH3)NC(CH3)CH3(g)", "times": "2", "rev-vdW-DF2": [3.38, 3.38, -14.9, -8.7, -4.5], "r²SCAN+rVV10": [3.55, 3.55, -16.7, -10.3, -5.7], "optB88-vdW": [3.51, 3.51, -16.3, -9.9, -5.5], "RPBE": [1.67, 1.67, 3.4, 6.3, 8.4], "log10_prefactor": 21.0}, {"step": "2 H* → H2*", "rev-vdW-DF2": [0.8, 2.4, 4.2, 5.6], "r²SCAN+rVV10": [0.92, 1.19, 0.9, 3.0, 4.5], "optB88-vdW": [0.87, 1.13, 1.5, 3.5, 5.0], "RPBE": [0.73, 2.3, 4.2, 5.6], "bonds_at_the_saddle": "H–H 0.92 Å", "log10_prefactor": 13.4}, {"step": "H2* → H2(g)", "rev-vdW-DF2": [0.05, 0.05, 11.5, 11.4, 11.3], "r²SCAN+rVV10": [0.05, 0.05, 11.5, 11.4, 11.3], "optB88-vdW": [0.06, 0.06, 11.3, 11.3, 11.2], "RPBE": [-0.01, 0.0, 12.1, 11.9, 11.8], "log10_prefactor": 11.8}, {"step": "Ni* → Ni(s)", "reaction_energy_eV": {"rev-vdW-DF2": 0.06, "r²SCAN+rVV10": -0.2, "optB88-vdW": 0.13, "RPBE": 0.2}}, {"step": "1/3 Ni(s) + Al* → 1/3 NiAl3(s)", "times": "3", "reaction_energy_eV": {"rev-vdW-DF2": -0.47, "r²SCAN+rVV10": -0.54, "optB88-vdW": -0.41, "RPBE": -0.43}}]}, {"dose": "AlH3(N(CH3)3)", "sum": "3 AlH3(N(CH3)3)(g) → 3 Al* + 3 N(CH3)3(g) + 9/2 H2(g)", "steps": [{"step": "AlH3(N(CH3)3)(g) → AlH3(N(CH3)3)*", "times": "3", "rev-vdW-DF2": [-2.08, 0.0, 4.9, 4.9, 4.9], "r²SCAN+rVV10": [-2.41, 0.0, 4.9, 4.9, 4.9], "optB88-vdW": [-2.03, 0.0, 4.9, 4.9, 4.9], "RPBE": [-1.3, 0.0, 4.9, 4.9, 4.9]}, {"step": "AlH3(N(CH3)3)* → AlH2(N(CH3)3)* + H*", "times": "3", "rev-vdW-DF2": [0.09, 0.49, 9.1, 9.9, 10.5], "r²SCAN+rVV10": [0.17, 0.61, 7.9, 8.9, 9.7], "optB88-vdW": [0.06, 0.49, 9.1, 9.9, 10.5], "RPBE": [0.03, 0.41, 9.9, 10.6, 11.1], "bonds_at_the_saddle": "Al–H 2.98 Å", "log10_prefactor": 14.2}, {"step": "AlH2(N(CH3)3)* → AlH(N(CH3)3)* + H*", "times": "3", "rev-vdW-DF2": [-0.09, 0.36, 9.9, 10.5, 11.0], "r²SCAN+rVV10": [-0.05, 0.44, 9.1, 9.8, 10.4], "optB88-vdW": [-0.12, 0.37, 9.8, 10.5, 10.9], "RPBE": [-0.23, 0.32, 10.4, 10.9, 11.3], "bonds_at_the_saddle": "Al–H 2.82 Å", "log10_prefactor": 13.7}, {"step": "AlH(N(CH3)3)* → Al(N(CH3)3)* + H*", "times": "3", "rev-vdW-DF2": [-0.28, 0.29, 10.0, 10.5, 10.9], "r²SCAN+rVV10": [-0.28, 0.33, 9.6, 10.2, 10.6], "optB88-vdW": [-0.31, 0.26, 10.4, 10.8, 11.1], "RPBE": [-0.38, 0.35, 9.3, 9.9, 10.4], "bonds_at_the_saddle": "Al–H 3.05 Å", "log10_prefactor": 13.1}, {"step": "Al(N(CH3)3)* → Al* + N(CH3)3*", "times": "3", "rev-vdW-DF2": [-0.09, 0.68, 6.8, 7.9, 8.8], "r²SCAN+rVV10": [-0.04, 0.83, 5.1, 6.6, 7.7], "optB88-vdW": [-0.09, 0.65, 7.1, 8.3, 9.1], "RPBE": [0.21, 0.66, 7.0, 8.2, 9.0], "bonds_at_the_saddle": "Al–N 3.43 Å", "log10_prefactor": 13.9}, {"step": "N(CH3)3* → N(CH3)3(g)", "times": "3", "rev-vdW-DF2": [1.11, 1.11, 6.1, 7.9, 9.2], "r²SCAN+rVV10": [1.2, 1.2, 5.1, 7.1, 8.5], "optB88-vdW": [1.15, 1.15, 5.6, 7.5, 8.8], "RPBE": [0.3, 0.3, 13.0, 13.1, 13.1], "log10_prefactor": 17.6}, {"step": "2 H* → H2*", "times": "9/2", "values": "as above"}, {"step": "H2* → H2(g)", "times": "9/2", "values": "as above"}]}]}, "competing_reactions": {"fastest_steps_of_each_reactant_and_ligand": {"Ni(iPr-amd)2*": [{"step": "Ni(iPr-amd)2* → Ni(iPr-amd)* + iPr-amd*", "values": "as above"}, {"step": "Ni(iPr-amd)2* → Ni(CH3CH(CH3)NC(CH3)NC(CH3)CH3)(iPr-amd)* + H*", "rev-vdW-DF2": [-0.07, 1.53, -1.4, 1.2, 3.0], "r²SCAN+rVV10": [-0.11, 1.63, -2.5, 0.3, 2.2], "optB88-vdW": [-0.14, 1.53, -1.4, 1.1, 3.0], "RPBE": [-0.1, 1.53, -1.4, 1.2, 3.0], "bonds_at_the_saddle": "C–H 1.99 Å", "log10_prefactor": 14.6}, {"step": "Ni(iPr-amd)2* + H* → Ni(iPr-amd)* + HiPr-amd*", "rev-vdW-DF2": [-0.66, 1.76, -4.6, -1.4, 0.8], "r²SCAN+rVV10": [-0.71, 1.87, -5.8, -2.4, 0.0], "optB88-vdW": [-0.56, 1.85, -5.6, -2.2, 0.2], "RPBE": [-0.92, 1.63, -3.2, -0.2, 1.8], "bonds_at_the_saddle": "Ni–N 2.94 Å, N–H 1.52 Å", "log10_prefactor": 14.1}, {"step": "Ni(iPr-amd)2* → Ni(iPr-amd)2(g)", "rev-vdW-DF2": [5.19, 5.19, -32.3, -22.7, -16.0], "r²SCAN+rVV10": [5.25, 5.25, -32.9, -23.2, -16.4], "optB88-vdW": [5.4, 5.4, -34.5, -24.5, -17.6], "RPBE": [2.07, 2.07, 0.9, 4.7, 7.3], "log10_prefactor": 22.9}], "AlH3(N(CH3)3)*": [{"step": "AlH3(N(CH3)3)* → AlH2(N(CH3)3)* + H*", "values": "as above"}, {"step": "AlH3(N(CH3)3)* → AlH3* + N(CH3)3*", "rev-vdW-DF2": [0.0, 1.03, 3.4, 5.3, 6.5], "r²SCAN+rVV10": [0.12, 1.18, 1.8, 3.9, 5.4], "optB88-vdW": [-0.01, 1.02, 3.5, 5.3, 6.6], "RPBE": [0.14, 0.92, 4.6, 6.2, 7.3], "bonds_at_the_saddle": "Al–N 3.23 Å", "log10_prefactor": 14.3}, {"step": "AlH3(N(CH3)3)* → AlH3(N(CH3)3)(g)", "rev-vdW-DF2": [2.08, 2.08, -3.2, 0.5, 3.0], "r²SCAN+rVV10": [2.41, 2.41, -6.8, -2.5, 0.5], "optB88-vdW": [2.03, 2.03, -2.7, 0.9, 3.4], "RPBE": [1.3, 1.3, 5.1, 7.3, 8.8], "log10_prefactor": 18.7}], "iPr-amd*": [{"step": "iPr-amd* → CH3CH(CH3)NCCH3* + CH3CH(CH3)N*", "rev-vdW-DF2": [-0.87, 0.56, 7.3, 8.2, 8.8], "r²SCAN+rVV10": [-0.97, 0.57, 7.2, 8.1, 8.7], "optB88-vdW": [-0.95, 0.48, 8.2, 8.9, 9.4], "RPBE": [-0.47, 0.93, 3.4, 5.0, 6.1], "bonds_at_the_saddle": "C–N 2.02 Å", "log10_prefactor": 13.1}, {"step": "iPr-amd* → CH3CH(CH3)NC(CH3)NC(CH3)CH3* + H*", "values": "as above"}], "N(CH3)3*": [{"step": "N(CH3)3* → N(CH3)3(g)", "values": "as above"}, {"step": "N(CH3)3* → CH3N(CH2)CH3* + H*", "rev-vdW-DF2": [-0.57, 1.21, 1.5, 3.4, 4.8], "r²SCAN+rVV10": [-0.63, 1.29, 0.7, 2.7, 4.2], "optB88-vdW": [-0.64, 1.25, 1.1, 3.1, 4.5], "RPBE": [-0.49, 1.34, 0.1, 2.3, 3.8], "bonds_at_the_saddle": "C–H 1.51 Å", "log10_prefactor": 14.1}]}, "the_precursor_alone": {"about": "One dose and purge of the precursor on the clean face at 400 °C, in rev-vdW-DF2's simulation.", "gases_given_off_less_taken_up_per_nm2": {"H2(g)": 7.9, "CH3CH(CH3)NCHCH3(g)": 3.3, "Ni(iPr-amd)2(g)": -2.1, "CH3CCH(g)": 1.1, "C2H2(g)": 0.5, "CH3CH(CH3)NC(CH3)NC(CH3)CH3(g)": 0.012}, "left_on_each_nm2": {"N*": 4.2, "CH2CC*": 2.9, "Al(iPr-amd)*": 0.49, "CH*": 0.078, "C2*": 0.066, "C*": 0.051}, "one_of_its_routes": "Ni2Al3(s) + Ni(iPr-amd)2(g) → 3 NiAl(s) + 2 CH3CH(CH3)NCHCH3(g) + 2 CH3CCH(g) + 2 H2(g) + 2 N*", "steps": [{"step": "Ni(iPr-amd)2(g) → Ni(iPr-amd)2*", "values": "as above"}, {"step": "Ni(iPr-amd)2* → Ni(iPr-amd)* + iPr-amd*", "values": "as above"}, {"step": "Ni(iPr-amd)* → Ni* + iPr-amd*", "values": "as above"}, {"step": "iPr-amd* → CH3CH(CH3)NCCH3* + CH3CH(CH3)N*", "times": "2", "values": "as above"}, {"step": "CH3CH(CH3)N* → CH3C(CH3)N* + H*", "times": "2", "rev-vdW-DF2": [0.11, 0.64, 7.5, 8.4, 9.1], "r²SCAN+rVV10": [0.1, 0.74, 6.4, 7.6, 8.4], "optB88-vdW": [0.08, 0.63, 7.6, 8.6, 9.2], "RPBE": [0.19, 0.56, 8.3, 9.1, 9.7], "bonds_at_the_saddle": "C–H 1.60 Å", "log10_prefactor": 14.1}, {"step": "CH3C(CH3)N* → CH3CCH3* + N*", "times": "2", "rev-vdW-DF2": [-0.82, 0.85, 5.6, 7.1, 8.1], "r²SCAN+rVV10": [-0.92, 0.75, 6.6, 7.9, 8.9], "optB88-vdW": [-0.91, 0.75, 6.5, 7.9, 8.8], "RPBE": [-0.93, 0.75, 6.6, 7.9, 8.9], "bonds_at_the_saddle": "C–N 2.47 Å", "log10_prefactor": 14.5}, {"step": "CH3CCH3* → CH3CCH2* + H*", "times": "2", "rev-vdW-DF2": [0.09, 1.07, 3.1, 4.9, 6.1], "r²SCAN+rVV10": [-0.04, 1.1, 2.8, 4.6, 5.9], "optB88-vdW": [0.06, 1.06, 3.2, 5.0, 6.2], "RPBE": [0.32, 1.17, 2.1, 4.0, 5.4], "bonds_at_the_saddle": "C–H 1.75 Å", "log10_prefactor": 14.3}, {"step": "CH3CCH2* → CH3CCH* + H*", "times": "2", "rev-vdW-DF2": [-0.38, 0.55, 8.3, 9.1, 9.8], "r²SCAN+rVV10": [-0.32, 0.6, 7.8, 8.8, 9.5], "optB88-vdW": [-0.46, 0.53, 8.5, 9.3, 9.9], "RPBE": [-0.36, 0.57, 8.1, 9.0, 9.7], "bonds_at_the_saddle": "C–H 1.75 Å", "log10_prefactor": 14.0}, {"step": "CH3CH(CH3)NCCH3* + H* → CH3CH(CH3)NCHCH3*", "times": "2", "rev-vdW-DF2": [-0.04, 0.47, 8.5, 9.4, 10.0], "r²SCAN+rVV10": [0.04, 0.56, 7.6, 8.6, 9.4], "optB88-vdW": [0.01, 0.51, 8.0, 9.0, 9.7], "RPBE": [-0.26, 0.21, 11.3, 11.7, 12.0], "bonds_at_the_saddle": "C–H 1.56 Å", "log10_prefactor": 13.5}, {"step": "CH3CH(CH3)NCHCH3* → CH3CH(CH3)NCHCH3(g)", "times": "2", "rev-vdW-DF2": [2.25, 2.25, -4.5, -0.5, 2.3], "r²SCAN+rVV10": [2.36, 2.36, -5.7, -1.4, 1.5], "optB88-vdW": [2.36, 2.36, -5.7, -1.5, 1.5], "RPBE": [1.06, 1.06, 8.1, 10.0, 11.2], "log10_prefactor": 19.3}, {"step": "CH3CCH* → CH3CCH(g)", "times": "2", "rev-vdW-DF2": [2.66, 2.66, -10.2, -5.4, -2.0], "r²SCAN+rVV10": [2.8, 2.8, -11.7, -6.6, -3.0], "optB88-vdW": [2.72, 2.72, -10.8, -5.9, -2.4], "RPBE": [1.87, 1.87, -1.8, 1.6, 3.9], "log10_prefactor": 18.0}, {"step": "2 H* → H2*", "times": "2", "values": "as above"}, {"step": "H2* → H2(g)", "times": "2", "values": "as above"}, {"step": "Ni* → Ni(s)", "values": "as above"}, {"step": "Ni2Al3(s) → 2 NiAl(s) + Al*", "reaction_energy_eV": {"rev-vdW-DF2": 0.41, "r²SCAN+rVV10": 0.47, "optB88-vdW": 0.44, "RPBE": 0.33}}, {"step": "1/3 Ni(s) + Al* → 1/3 NiAl3(s)", "times": "3", "values": "as above"}, {"step": "1/2 NiAl3(s) → 1/2 NiAl(s) + Al*", "times": "2", "reaction_energy_eV": {"rev-vdW-DF2": 0.09, "r²SCAN+rVV10": 0.14, "optB88-vdW": 0.04, "RPBE": 0.05}}]}, "by_thermodynamics": {"about": "Each reactant's most favourable overall reaction by itself or with the film, whatever its rate, among the calculated solids and this network's gases, by rev-vdW-DF2's free energy at 300 °C.", "Ni(iPr-amd)2": {"reaction": "5 Ni2Al3(s) + Ni(iPr-amd)2(g) → 11 NiAl(s) + 4 AlN(s) + 15/2 C(s) + 17/2 CH4(g)", "electronic energy, and free energy at 200, 300 and 400 °C with each gas at 1 bar, in eV": {"rev-vdW-DF2": [-15.51, -20.81, -21.74, -22.65], "r²SCAN+rVV10": [-16.55, -21.85, -22.79, -23.7], "optB88-vdW": [-15.92, -21.22, -22.16, -23.06], "RPBE": [-14.46, -19.77, -20.7, -21.61]}, "agreement": "The functionals agree on the sign at 300 °C, where they differ by up to 2.09 eV, or 10% of its mean size."}, "AlH3(N(CH3)3)": {"reaction": "AlH3(N(CH3)3)(g) → AlN(s) + 3 CH4(g)", "electronic energy, and free energy at 200, 300 and 400 °C with each gas at 1 bar, in eV": {"rev-vdW-DF2": [-4.87, -5.97, -6.21, -6.44], "r²SCAN+rVV10": [-5.29, -6.39, -6.63, -6.86], "optB88-vdW": [-4.94, -6.04, -6.27, -6.5], "RPBE": [-4.98, -6.09, -6.32, -6.55]}, "agreement": "The functionals agree on the sign at 300 °C, where they differ by up to 0.42 eV, or 7% of its mean size."}}, "decomposition_in_the_gas": {"method": "Single points in Gaussian bases in our DFT code, on PBE0-D3(BJ) structures, for the single steps that a search with the learned potential OrbMol-v2 found likeliest. Saddles have transition-state theory's rates, and bonds that break without one a ceiling, from rejoining at every collision. The rates are for 10 Pa of the vapour in 100 Pa of N2, and are forward ones alone, so less is lost where the products rejoin. Surfaces, chains and routes of several steps aren't counted, and can be far faster. Against 5 measured rates of silanes' and aluminium alkyls' eliminations at high pressure, the rates were off by a mean factor of 18.1 in ωB97M-V, 19.8 in PBE0-D3(BJ) and 86.0 in r²SCAN-D4. As free-energy barriers, in ωB97M-V, 8 differences between them of over 0.2 eV (0.68 on average) were 29% off, and 100% had the right sign. So ωB97M-V missed our pass mark (tenfold, with differences under 50% off and 85% right in sign). No transition metal's rate was checked, nor the slowing at low pressure. These rates aren't in the simulation.", "Ni(iPr-amd)2": {"no_result": "It isn't given here."}, "AlH3(N(CH3)3)": {"fastest_at_400_°C": "AlH3(N(CH3)3) → AlH3 + N(CH3)3", "log10 of a ceiling on the calculated channels' forward rate per second at 200, 300 and 400 °C": {"ωB97M-V": [2.3, 4.2, 5.3], "PBE0-D3(BJ)": [2.3, 4.2, 5.3], "r²SCAN-D4": [2.0, 4.1, 5.2], "ωB97M(2)": [2.2, 4.2, 5.3], "CCSD(T)": [2.1, 4.1, 5.3]}}}}, "simulated_growth": {"about": "Simulated every 25 °C. Growth is the metal's atoms a nm² in the last cycle, and counts from 0.15. It's unlimited, as in chemical vapour deposition, if it's over 30 or if a dose of the precursor by itself still deposits over a quarter as much after 200 to 1,900 s of it, on the shared steps, which lack any traps or routes that this cycle's add. That deposit may then still be changing, by tenfold or more. What one reactant deposits otherwise is named at about that share, and etching is a net loss of the metal. Such rates assume an endless supply of gas. Self-limited growth needn't be saturated, since the cycle may clear the residues that stop a reactant by itself. A window is where growth is self-limited, the metal's share of the deposit is within 9 at.% of the film's, the precursor doesn't go on depositing with its residues, and no foreign solid is named. One is named only if it's favoured at the end of every dose (in unlimited growth, of the precursor's), among the elements and the incomplete set of compounds, nearly all binary, that were calculated. The face also has to hold over one atom a nm² of each of its foreign elements, even if only in whole ligands, so a solid may be favoured within a window too. Of several, the one that gains most for each of its atoms is named, though another may be more stable. Where the cycles swing, and no solid passes that test in all of them, one that passes it in over half of them is named. All four functionals put every checked deposition from a halide, a carbonyl or RuO4 too far uphill, by about half of its enthalpy's mean size, so a lack of growth, or etching, may be false even where they agree.", "doubt": "As the precursor lands, a ligand already lets go of much of its hold on the metal, so its binding includes that, and its first barriers aren't those of the whole molecule. Whether a search finds such a form is partly chance, and can make similar precursors' binding differ by over 2 eV. The precursor's carbon has no sink in the model's main runs, so any that stays shuts the face, and limits the growth by assumption. A lack of deposition by the precursor alone, or a window's upper end, is therefore no sign that it's stable. In the other limit, if its carbon can also become graphite with no barrier, which may be too easy, the precursor alone still stops up to 650 °C in rev-vdW-DF2. Other residues, or fragments that don't reach bare C, can still shut the face, so that is no sign of stability either. Near or below the simulated amounts of N*, DFT's layers rebuild the face or react, so their saturation is unsure, and a real face may go on reacting.", "rev-vdW-DF2": {"outcomes": {"50 to 125 °C": "the cycles deposit an excess of the co-reactant's metal, with solid AlN favoured; the co-reactant by itself, from the clean face, goes on depositing its own metal", "150 to 250 °C": "the cycles deposit an excess of the co-reactant's metal, off the film's composition, with solid AlN favoured; the co-reactant by itself, from the clean face, goes on depositing its own metal", "275 to 375 °C": "growth, off the film's composition, with solid AlN favoured; the co-reactant by itself, from the clean face, goes on depositing its own metal", "400 to 475 °C": "growth, off the film's composition, with solid C favoured; the co-reactant by itself, from the clean face, goes on depositing its own metal", "500 to 550 °C": "unlimited growth, off the film's composition, with solid C favoured; the co-reactant by itself, from the clean face, goes on depositing its own metal", "575 to 650 °C": "unlimited growth, off the film's composition, with solid AlN favoured; the co-reactant by itself, from the clean face, goes on depositing its own metal"}, "°C": [100, 200, 250, 300, 350, 400], "Ni in a cycle": [0.0079, 0.51, 0.23, 1.1, 2.7], "Al in a cycle": [210, 0, 0, 0], "Ni from the precursor alone, with no sink for its carbon": [0, 0, 0, 0, 0.0052, 0.0091, 0.0053], "Ni from the precursor alone, if its residues can form solids, and its carbon graphite, with no barrier": [0, 0, 0, 0, 0.0071, 0.024, 0], "atoms from AlH3(N(CH3)3) alone, in one dose after a long exposure of the clean face": [2700000, 830000], "still_changing_in_the_last_cycle": "150 to 350 °C", "C left in broken ligands by its first dose": [8.8, 13, 9.3, 9.1, 8.9, 9.1, 9.0]}, "r²SCAN+rVV10": {"outcomes": {"50 °C": "no growth of Ni2Al3, with solid AlN favoured; the co-reactant by itself, from the clean face, goes on depositing its own metal", "75 to 250 °C": "the cycles deposit an excess of the co-reactant's metal, with solid AlN favoured; the co-reactant by itself, from the clean face, goes on depositing its own metal", "275 °C": "the cycles deposit an excess of the co-reactant's metal, off the film's composition, with solid AlN favoured; the co-reactant by itself, from the clean face, goes on depositing its own metal", "300 to 450 °C": "the cycles deposit an excess of the co-reactant's metal, with solid AlN favoured; the co-reactant by itself, from the clean face, goes on depositing its own metal", "475 °C": "no growth of Ni2Al3, with solid AlN favoured; the co-reactant by itself, from the clean face, goes on depositing its own metal", "500 to 525 °C": "growth, off the film's composition, with solid C favoured; the co-reactant by itself, from the clean face, goes on depositing its own metal", "550 °C": "unlimited growth, off the film's composition, with solid C favoured; the co-reactant by itself, from the clean face, goes on depositing its own metal", "575 to 625 °C": "growth, off the film's composition, with solid C favoured; the co-reactant by itself, from the clean face, goes on depositing its own metal", "650 °C": "unlimited growth, off the film's composition, with solid AlN favoured; a dose converts or removes nearly all of the main solid within reach, so the amounts may depend on that assumed depth; the co-reactant by itself, from the clean face, goes on depositing its own metal"}, "°C": [100, 200, 250, 300, 350, 400], "Ni in a cycle": [0.0067, 0, 0.015, 0.094, 0.14, 0.071, 0.08], "Al in a cycle": [34, 660, 5700, 25000, 62000, 110000, 110000], "Ni from the precursor alone, with no sink for its carbon": [0, 0.013, 0, 0, 0, 0, 0], "Ni from the precursor alone, if its residues can form solids, and its carbon graphite, with no barrier": [0, 0.013, 0, 0, 0, 0, 0], "atoms from AlH3(N(CH3)3) alone, in one dose after a long exposure of the clean face": [34, 3600000, 4800000], "still_changing_in_the_last_cycle": "125, 275 to 300, 350 to 500 and 600 °C", "where_the_layer_swings_from_cycle_to_cycle_so_that_the_last_ones'_mean_is_given": "625 °C", "C left in broken ligands by its first dose": [0.58, 2.0, 8.5, 10, 9.3, 8.3, 7.2], "at_50_°C_where_the_cycles_give_no_growth": {"left_on_each_nm2": {"Al*": 5.9, "H*": 3.9, "AlH3(N(CH3)3)*": 3.3, "Ni(iPr-amd)*": 1.7}, "most_limiting_step": "Ni(iPr-amd)* → Ni* + iPr-amd*, in the dose and purge of AlH3(N(CH3)3). Made ten times faster both ways, it raises the growth a few cycles later from 1.8e-05 to 0.00018, the most of 19 tried that pile up no residue. Over the last 20 of 200 more cycles the mean growth is 0.00018 with that haste, and 1.8e-05 without. It makes a bare adatom, which real growth may not need."}}, "optB88-vdW": {"outcomes": {"50 to 100 °C": "the cycles deposit an excess of the co-reactant's metal, with solid AlN favoured; the co-reactant by itself, from the clean face, goes on depositing its own metal", "125 to 200 °C": "the cycles deposit an excess of the co-reactant's metal, off the film's composition, with solid AlN favoured; the co-reactant by itself, from the clean face, goes on depositing its own metal", "225 °C": "growth, off the film's composition, with solid AlN favoured; the co-reactant by itself, from the clean face, goes on depositing its own metal", "250 °C": "growth, with solid AlN favoured; the co-reactant by itself, from the clean face, goes on depositing its own metal", "275 °C": "growth, off the film's composition, with solid C favoured; the co-reactant by itself, from the clean face, goes on depositing its own metal", "300 to 450 °C": "growth, off the film's composition, with solid AlN favoured; the co-reactant by itself, from the clean face, goes on depositing its own metal", "475 °C": "growth, off the film's composition, with solid C favoured; the co-reactant by itself, from the clean face, goes on depositing its own metal", "500 to 575 °C": "unlimited growth, off the film's composition, with solid C favoured; the co-reactant by itself, from the clean face, goes on depositing its own metal", "600 to 650 °C": "unlimited growth, off the film's composition, with solid AlN favoured; the co-reactant by itself, from the clean face, goes on depositing its own metal"}, "°C": [100, 200, 250, 300, 350, 400], "Ni in a cycle": [0.051, 1.1, 0.2, 0.77, 1.4, 3.5], "Al in a cycle": [97000, 0.26, 0, 0, 0], "Ni from the precursor alone, with no sink for its carbon": [0, 0, 0, 0, 0, 0.0093, 0.011], "Ni from the precursor alone, if its residues can form solids, and its carbon graphite, with no barrier": [0, 0, 0, 0, 0.0083, 0.0089, 0], "atoms from AlH3(N(CH3)3) alone, in one dose after a long exposure of the clean face": [3100000, 1300000, 1200000], "still_changing_in_the_last_cycle": "175 to 300 and 350 °C", "C left in broken ligands by its first dose": [12, 10, 9.2, 9.3, 9.0, 9.0, 9.1]}, "RPBE": {"outcomes": {"50 to 100 °C": "no growth of Ni2Al3, with solid AlN favoured; the co-reactant by itself, from the clean face, goes on depositing its own metal", "125 to 175 °C": "the cycles deposit an excess of the co-reactant's metal, with solid AlN favoured; the co-reactant by itself, from the clean face, goes on depositing its own metal", "200 to 300 °C": "no growth of Ni2Al3, with solid AlN favoured; the co-reactant by itself, from the clean face, goes on depositing its own metal", "325 to 650 °C": "the cycles deposit an excess of the co-reactant's metal, with solid AlN favoured; the co-reactant by itself, from the clean face, goes on depositing its own metal"}, "°C": [100, 200, 250, 300, 350, 400], "Ni in a cycle": [0, 0, 0, 0, 0, 0, 0], "Al in a cycle": [0.48, 1.4, 0, 0, 0.98, 1.8, 3.1], "Ni from the precursor alone, with no sink for its carbon": [0, 0, 0, 0, 0, 0, 0], "Ni from the precursor alone, if its residues can form solids, and its carbon graphite, with no barrier": [0, 0, 0, 0, 0, 0, 0], "atoms from AlH3(N(CH3)3) alone, in one dose after a long exposure of the clean face": [1100000, 4400000, 9200000, 10000000, 10000000], "still_changing_in_the_last_cycle": "175 to 200 and 625 to 650 °C", "C left in broken ligands by its first dose": [6.5, 6.1, 5.3, 4.6, 3.0, 1.7, 1.2], "at_300_°C_where_the_cycles_give_no_growth": {"left_on_each_nm2": {"N*": 12, "Al*": 11, "CH*": 4.1}, "most_limiting_step": "The face is still slowly filling with N, of which the doses remove less than they bring."}}, "rev-vdW-DF2, if every adsorbate crowds every other": {"50 to 125 °C": "no growth of Ni2Al3, with solid AlN favoured; the co-reactant by itself, from the clean face, goes on depositing its own metal", "150 to 175 °C": "the cycles deposit an excess of the co-reactant's metal, with solid AlN favoured; the co-reactant by itself, from the clean face, goes on depositing its own metal", "200 to 425 °C": "no growth of Ni2Al3, with solid AlN favoured; the co-reactant by itself, from the clean face, goes on depositing its own metal", "450 to 650 °C": "the cycles deposit an excess of the co-reactant's metal, with solid AlN favoured; the co-reactant by itself, from the clean face, goes on depositing its own metal"}}, "one_simulated_cycle": {"about": "Only the largest amounts are given.", "doses": [{"dose": "Ni(iPr-amd)2", "gases_given_off_less_taken_up": {"CH3CH(CH3)NC(CH3)NC(CH3)CH3(g)": 0.7, "H2(g)": 0.44, "CH3CH2CH3(g)": 0.028, "CH3CH(CH3)NCHCH3(g)": 0.023, "AlH2(iPr-amd)(g)": 0.015}, "left_after_its_purge": {"Al*": 12, "N*": 8.5, "CH2CCH*": 4.4, "CH3C*": 0.32, "H*": 0.12}, "change_in_solids": {"Al(s)": -1.1, "NiAl3(s)": 0.34}}, {"dose": "AlH3(N(CH3)3)", "gases_given_off_less_taken_up": {"H2(g)": 49000}, "left_after_its_purge": {"Al*": 12, "N*": 8.5, "CH2CCH*": 4.4, "CH3C*": 0.33, "H*": 0.17, "CH3CHCH3*": 0.052}}], "atoms_still_piling_up_in_each_cycle": {"N": 0.029}}, "simulated_window_up_to_400_°C": {"rev-vdW-DF2": "none", "r²SCAN+rVV10": "none", "optB88-vdW": "none", "RPBE": "none", "agreement": "No functional has one.", "rev-vdW-DF2, if every adsorbate crowds every other": "none"}}